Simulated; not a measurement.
{"series": "Selective deposition: SiH₂(NEt₂)₂ [bis(diethylamino)silane], after SiMe₃(NMe₂) [(dimethylamino)trimethylsilane], on two surfaces. The first is each member in turn, and the second is amorphous SiO₂ with 4.1 OH per nm²", "what_changes": "the first surface", "about": "These values are gathered from the members' own records, and the series may have further members that aren't given here. A pair of members is compared in the methods that have both. The methods disagree on it if two put it in opposite orders, each by more than any stated margin, and it's otherwise too close to tell if one is within that margin. Signs are counted likewise. A percentage is null where the mean size is within the margin. Agreement between methods doesn't show that they're right.", "quantities": [{"quantity": "the inhibitor's binding energy on the first clean surface less that on the second, in eV, which is negative where the first binds it more strongly", "methods_and_checks": ["Plane-wave PAW DFT, on periodic slabs. Learned potentials quenched any glass and proposed the poses and paths, and r²SCAN+rVV10 refined the lowest, so it gives the structures, bond lengths and charges. The other functionals' energies are single points on those structures, with hybrids only where the slab has a gap. A lower pose or path may exist, and only a few sorts of first reaction were searched. This method's transition states missed our check against measurements: r²SCAN+rVV10 put 18 of 19, mostly of small molecules on silicon and metals, lower against the gas than experiments do, and was off by 0.38 eV on average (76% of their mean size, or 3.7 decades in a rate at 250 °C), and rev-vdW-DF2 by 0.30 eV (59%). A second check judged r²SCAN+rVV10's mean errors by pass marks that we fixed beforehand. Its measurements are mostly of small molecules, and its desorptions mostly of weakly bound ones, near 200 K. The 55 free-energy barriers to desorption from metals were 22% off, mostly too high, which passes, but is no better than guessing one value for all (rev-vdW-DF2 was 30% off, mostly too low, and misses). Without Au and Ag r²SCAN+rVV10's error is 32%, which would miss. The 31 on bare oxides and graphite were 18% off, which passes (rev-vdW-DF2 was 29% off, and misses). The 20 prefactors of desorption were 1.5 decades off, mostly too high, which only just passes, but is no better than guessing one value for all. The 16 free-energy barriers to a first reaction on metals were 26% off, mostly too low, which misses (rev-vdW-DF2 was 26% off, mostly too low, and misses). The 14 free-energy barriers to a layer's decomposition on metals were 51% off, mostly too high, which misses, and is no better than guessing one value for all (rev-vdW-DF2 was 50% off, and misses). The worst was four times too high, in a perfect layer that left its fragments no free site, and 3 more layers gave no value. The 10 chances that a precursor reacts at a collision were 4.2 decades off, too high in 8, which misses, and is no better than guessing one value for all (rev-vdW-DF2 was 4.0 decades off, too high in 8, and misses). About half of those references are our estimates from the dose that saturates a face, whereas the calculation is for its best site. The 12 chances that H₂ or CH₄ reacts at a collision with a metal were 1.6 decades off, too high in 12, which passes (rev-vdW-DF2 was 1.0 decades off, too high in 10, and passes). The 43 full layers' densities were 27% off, which misses. On metals the outcome was right for 42 of 43 molecules that react on heating, and 18 of 27 that leave whole, which misses. Another 5 of its slowest cases hadn't ended. No rate was checked for a precursor of Mo, Ru or Hf, on a native oxide, or for any precursor on a layer. These are calculated steps on ideal slabs, and no forecast of whether or where a film grows, even where the methods agree. A rule that we built on such steps called 22 of 50 published cases of selective deposition rightly (44%), where always saying “no selectivity” gets 25."], "members": [{"member": "bare Cu(111)", "r²SCAN+rVV10": 0.15, "rev-vdW-DF2": 0.4, "optB88-vdW": 0.49}, {"member": "bare Mo(110)", "r²SCAN+rVV10": -0.25, "rev-vdW-DF2": -0.04, "optB88-vdW": 0.15}, {"member": "bare Ru(0001)", "r²SCAN+rVV10": -0.37, "rev-vdW-DF2": -0.04, "optB88-vdW": 0.14}, {"member": "bare W(110)", "r²SCAN+rVV10": -0.3, "rev-vdW-DF2": -0.05, "optB88-vdW": 0.16}], "agreement": {"margin": 0.05, "all methods": {"on_each_member's_sign": {"agree": 1, "disagree": 3}, "on_each_pair's_order": {"agree": 3, "disagree": 0, "too_close_to_tell": 3}}, "rev-vdW-DF2 against r²SCAN+rVV10": {"on_each_member's_sign": {"agree": 1, "disagree": 0, "too_close_to_tell": 3}, "on_each_pair's_order": {"agree": 3, "disagree": 0, "too_close_to_tell": 3}, "mean_difference": 0.26, "mean_absolute_difference_as_percent_of_the_mean_size": 97.2, "mean_absolute_difference_in_changes_between_members_as_percent_of_their_mean_size": 22.4}, "optB88-vdW against r²SCAN+rVV10": {"on_each_member's_sign": {"agree": 1, "disagree": 3}, "on_each_pair's_order": {"agree": 3, "disagree": 0, "too_close_to_tell": 3}, "mean_difference": 0.427, "mean_absolute_difference_as_percent_of_the_mean_size": 159.8, "mean_absolute_difference_in_changes_between_members_as_percent_of_their_mean_size": 35.4}}}]}